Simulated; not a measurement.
{"series": "on amorphous SiO₂ with 4.1 OH per nm²: first SiMeL₃ binds at O–H and loses L as HL; and in this step H₂O replaces the grafted group's L with OH, releasing HL", "what_changes": "the ligand L", "about": "These values are gathered from the members' own records, and the series may have further members that aren't given here. A pair of members is compared in the methods that have both. The methods disagree on it if two put it in opposite orders, each by more than any stated margin, and it's otherwise too close to tell if one is within that margin. Signs are counted likewise. A percentage is null where the mean size is within the margin. Agreement between methods doesn't show that they're right.", "quantities": [{"quantity": "the barrier from the lowest earlier minimum on the surface to the saddle, in eV", "methods_and_checks": [{"for": ["Cl"], "about": "Plane-wave PAW DFT on slabs in VASP 6.6.1, with no zero-point terms. A learned potential proposed the structures, r²SCAN+rVV10 converged them, and any other method is a single point on those. This sort of step missed our check against measurements. Against 4 measured apparent activation energies, of silanes with silica's OH and of water with Al–CH₃, with zero-point terms added, r²SCAN+rVV10 was off by 0.27 eV on average (31% of their mean size), and too low in 2. On the same structures the error was 0.26 eV (30%) in HSE06-D3(BJ), 0.28 eV (33%) in rev-vdW-DF2, 0.48 eV (56%) in RPBE. Of 5 differences over 0.3 eV between those cases, r²SCAN+rVV10 had the right sign in 3, and was off by 0.45 eV (55%) on average. One reference was measured in supercritical CO₂, and one is our slope through two measured rates. No barrier of a metal precursor, or on a nitride, was checked. As a rough test of energies, one molecule's ligand exchanges in r²SCAN+rVV10 released this share of a whole cycle's measured heat, which includes the film's condensation: 72% for Al₂O₃. These checks, and any counts of repeated searches, are from calculations in our DFT code, another code. On our DFT code's structures for 81 cases, VASP's barriers and energies differed from that code's by a mean 0.016 eV in r²SCAN+rVV10 (1.4% of their mean size), by 0.009 eV or less in HSE06-D3(BJ) and RPBE (under 1%), and by 0.031 eV in rev-vdW-DF2 (3%). In the 38 quickest of 64 cases that were repeated whole, r²SCAN+rVV10's values differed by a median 0.013 eV (1%). But three of those searches ended with another path or site, and had values up to fourfold, or 1.5 eV, apart. RPBE has no dispersion term, so can put a state that dispersion binds, as it does a large adsorbed molecule, far too high. The methods' agreement is therefore also counted without it."}, {"for": ["H", "NMe₂"], "about": "Plane-wave PAW DFT on slabs in VASP 6.6.1, with no zero-point terms. A learned potential proposed the structures, r²SCAN+rVV10 converged them, and any other method is a single point on those. This sort of step missed our check against measurements. Against 4 measured apparent activation energies, of silanes with silica's OH and of water with Al–CH₃, with zero-point terms added, r²SCAN+rVV10 was off by 0.27 eV on average (31% of their mean size), and too low in 2. On the same structures the error was 0.26 eV (30%) in HSE06-D3(BJ), 0.28 eV (33%) in rev-vdW-DF2, 0.48 eV (56%) in RPBE. Of 5 differences over 0.3 eV between those cases, r²SCAN+rVV10 had the right sign in 3, and was off by 0.45 eV (55%) on average. One reference was measured in supercritical CO₂, and one is our slope through two measured rates. No barrier of a metal precursor, or on a nitride, was checked. As a rough test of energies, one molecule's ligand exchanges in r²SCAN+rVV10 released this share of a whole cycle's measured heat, which includes the film's condensation: 72% for Al₂O₃. These checks, and any counts of repeated searches, are from calculations in our DFT code, another code. On our DFT code's structures for 81 cases, VASP's barriers and energies differed from that code's by a mean 0.016 eV in r²SCAN+rVV10 (1.4% of their mean size), by 0.009 eV or less in HSE06-D3(BJ) and RPBE (under 1%), and by 0.031 eV in rev-vdW-DF2 (3%). In the 38 quickest of 64 cases that were repeated whole, r²SCAN+rVV10's values differed by a median 0.013 eV (1%). But three of those searches ended with another path or site, and had values up to fourfold, or 1.5 eV, apart. RPBE has no dispersion term, so can put a state that dispersion binds, as it does a large adsorbed molecule, far too high. The methods' agreement is therefore also counted without it. A value “on a cluster” is a hybrid's on the slab, corrected to the named method on a cluster that is cut from it, and so isn't independent of that hybrid's."}], "members": [{"member": "Cl", "note": "Its own record lists a doubt. It lies at whichever site of one amorphous patch its own search chose, so a difference from another member can be that of their sites.", "r²SCAN+rVV10": 0.74, "HSE06-D3(BJ)": 0.81, "rev-vdW-DF2": 0.75, "RPBE": 0.97}, {"member": "H", "note": "It lies at whichever site of one amorphous patch its own search chose, so a difference from another member can be that of their sites.", "r²SCAN+rVV10": 1.2, "CCSD(T) on a cluster": 1.51, "HSE06-D3(BJ)": 1.32, "rev-vdW-DF2": 1.23, "RPBE": 1.43, "ωB97M-V on a cluster": 1.45}, {"member": "NMe₂", "note": "Only a later part of the step has a saddle."}], "agreement": {"margin": 0.03, "all methods but RPBE and CCSD(T) on a cluster and ωB97M-V on a cluster": {"on_each_member's_sign": {"agree": 2, "disagree": 0}, "on_each_pair's_order": {"agree": 1, "disagree": 0}}, "all methods": {"on_each_member's_sign": {"agree": 2, "disagree": 0}, "on_each_pair's_order": {"agree": 1, "disagree": 0}}, "HSE06-D3(BJ) against r²SCAN+rVV10": {"on_each_member's_sign": {"agree": 2, "disagree": 0}, "on_each_pair's_order": {"agree": 1, "disagree": 0}, "mean_difference": 0.095, "mean_absolute_difference_as_percent_of_the_mean_size": 9.8, "mean_absolute_difference_in_changes_between_members_as_percent_of_their_mean_size": 10.9}, "rev-vdW-DF2 against r²SCAN+rVV10": {"on_each_member's_sign": {"agree": 2, "disagree": 0}, "on_each_pair's_order": {"agree": 1, "disagree": 0}, "mean_difference": 0.02, "mean_absolute_difference_as_percent_of_the_mean_size": 2.1, "mean_absolute_difference_in_changes_between_members_as_percent_of_their_mean_size": 4.3}, "RPBE against r²SCAN+rVV10": {"on_each_member's_sign": {"agree": 2, "disagree": 0}, "on_each_pair's_order": {"agree": 1, "disagree": 0}, "mean_difference": 0.23, "mean_absolute_difference_as_percent_of_the_mean_size": 23.7, "mean_absolute_difference_in_changes_between_members_as_percent_of_their_mean_size": 0.0}}}, {"quantity": "the largest rise on the whole way from the reactants to the products, any desorption included, in eV", "methods_and_checks": [{"for": ["Cl"], "about": "Plane-wave PAW DFT on slabs in VASP 6.6.1, with no zero-point terms. A learned potential proposed the structures, r²SCAN+rVV10 converged them, and any other method is a single point on those. This sort of step missed our check against measurements. Against 4 measured apparent activation energies, of silanes with silica's OH and of water with Al–CH₃, with zero-point terms added, r²SCAN+rVV10 was off by 0.27 eV on average (31% of their mean size), and too low in 2. On the same structures the error was 0.26 eV (30%) in HSE06-D3(BJ), 0.28 eV (33%) in rev-vdW-DF2, 0.48 eV (56%) in RPBE. Of 5 differences over 0.3 eV between those cases, r²SCAN+rVV10 had the right sign in 3, and was off by 0.45 eV (55%) on average. One reference was measured in supercritical CO₂, and one is our slope through two measured rates. No barrier of a metal precursor, or on a nitride, was checked. As a rough test of energies, one molecule's ligand exchanges in r²SCAN+rVV10 released this share of a whole cycle's measured heat, which includes the film's condensation: 72% for Al₂O₃. These checks, and any counts of repeated searches, are from calculations in our DFT code, another code. On our DFT code's structures for 81 cases, VASP's barriers and energies differed from that code's by a mean 0.016 eV in r²SCAN+rVV10 (1.4% of their mean size), by 0.009 eV or less in HSE06-D3(BJ) and RPBE (under 1%), and by 0.031 eV in rev-vdW-DF2 (3%). In the 38 quickest of 64 cases that were repeated whole, r²SCAN+rVV10's values differed by a median 0.013 eV (1%). But three of those searches ended with another path or site, and had values up to fourfold, or 1.5 eV, apart. RPBE has no dispersion term, so can put a state that dispersion binds, as it does a large adsorbed molecule, far too high. The methods' agreement is therefore also counted without it."}, {"for": ["H", "NMe₂"], "about": "Plane-wave PAW DFT on slabs in VASP 6.6.1, with no zero-point terms. A learned potential proposed the structures, r²SCAN+rVV10 converged them, and any other method is a single point on those. This sort of step missed our check against measurements. Against 4 measured apparent activation energies, of silanes with silica's OH and of water with Al–CH₃, with zero-point terms added, r²SCAN+rVV10 was off by 0.27 eV on average (31% of their mean size), and too low in 2. On the same structures the error was 0.26 eV (30%) in HSE06-D3(BJ), 0.28 eV (33%) in rev-vdW-DF2, 0.48 eV (56%) in RPBE. Of 5 differences over 0.3 eV between those cases, r²SCAN+rVV10 had the right sign in 3, and was off by 0.45 eV (55%) on average. One reference was measured in supercritical CO₂, and one is our slope through two measured rates. No barrier of a metal precursor, or on a nitride, was checked. As a rough test of energies, one molecule's ligand exchanges in r²SCAN+rVV10 released this share of a whole cycle's measured heat, which includes the film's condensation: 72% for Al₂O₃. These checks, and any counts of repeated searches, are from calculations in our DFT code, another code. On our DFT code's structures for 81 cases, VASP's barriers and energies differed from that code's by a mean 0.016 eV in r²SCAN+rVV10 (1.4% of their mean size), by 0.009 eV or less in HSE06-D3(BJ) and RPBE (under 1%), and by 0.031 eV in rev-vdW-DF2 (3%). In the 38 quickest of 64 cases that were repeated whole, r²SCAN+rVV10's values differed by a median 0.013 eV (1%). But three of those searches ended with another path or site, and had values up to fourfold, or 1.5 eV, apart. RPBE has no dispersion term, so can put a state that dispersion binds, as it does a large adsorbed molecule, far too high. The methods' agreement is therefore also counted without it. A value “on a cluster” is a hybrid's on the slab, corrected to the named method on a cluster that is cut from it, and so isn't independent of that hybrid's."}], "members": [{"member": "Cl", "note": "Its own record lists a doubt. It lies at whichever site of one amorphous patch its own search chose, so a difference from another member can be that of their sites.", "r²SCAN+rVV10": 0.74, "HSE06-D3(BJ)": 0.81, "rev-vdW-DF2": 0.75, "RPBE": 0.97}, {"member": "H", "note": "It lies at whichever site of one amorphous patch its own search chose, so a difference from another member can be that of their sites.", "r²SCAN+rVV10": 1.2, "CCSD(T) on a cluster": 1.51, "HSE06-D3(BJ)": 1.32, "rev-vdW-DF2": 1.23, "RPBE": 1.43, "ωB97M-V on a cluster": 1.45}, {"member": "NMe₂", "note": "Only a later part of the step has a saddle."}], "agreement": {"margin": 0.03, "all methods but RPBE and CCSD(T) on a cluster and ωB97M-V on a cluster": {"on_each_member's_sign": {"agree": 2, "disagree": 0}, "on_each_pair's_order": {"agree": 1, "disagree": 0}}, "all methods": {"on_each_member's_sign": {"agree": 2, "disagree": 0}, "on_each_pair's_order": {"agree": 1, "disagree": 0}}, "HSE06-D3(BJ) against r²SCAN+rVV10": {"on_each_member's_sign": {"agree": 2, "disagree": 0}, "on_each_pair's_order": {"agree": 1, "disagree": 0}, "mean_difference": 0.095, "mean_absolute_difference_as_percent_of_the_mean_size": 9.8, "mean_absolute_difference_in_changes_between_members_as_percent_of_their_mean_size": 10.9}, "rev-vdW-DF2 against r²SCAN+rVV10": {"on_each_member's_sign": {"agree": 2, "disagree": 0}, "on_each_pair's_order": {"agree": 1, "disagree": 0}, "mean_difference": 0.02, "mean_absolute_difference_as_percent_of_the_mean_size": 2.1, "mean_absolute_difference_in_changes_between_members_as_percent_of_their_mean_size": 4.3}, "RPBE against r²SCAN+rVV10": {"on_each_member's_sign": {"agree": 2, "disagree": 0}, "on_each_pair's_order": {"agree": 1, "disagree": 0}, "mean_difference": 0.23, "mean_absolute_difference_as_percent_of_the_mean_size": 23.7, "mean_absolute_difference_in_changes_between_members_as_percent_of_their_mean_size": 0.0}}}, {"quantity": "the saddle's energy from the gas, in eV", "methods_and_checks": [{"for": ["Cl"], "about": "Plane-wave PAW DFT on slabs in VASP 6.6.1, with no zero-point terms. A learned potential proposed the structures, r²SCAN+rVV10 converged them, and any other method is a single point on those. This sort of step missed our check against measurements. Against 4 measured apparent activation energies, of silanes with silica's OH and of water with Al–CH₃, with zero-point terms added, r²SCAN+rVV10 was off by 0.27 eV on average (31% of their mean size), and too low in 2. On the same structures the error was 0.26 eV (30%) in HSE06-D3(BJ), 0.28 eV (33%) in rev-vdW-DF2, 0.48 eV (56%) in RPBE. Of 5 differences over 0.3 eV between those cases, r²SCAN+rVV10 had the right sign in 3, and was off by 0.45 eV (55%) on average. One reference was measured in supercritical CO₂, and one is our slope through two measured rates. No barrier of a metal precursor, or on a nitride, was checked. As a rough test of energies, one molecule's ligand exchanges in r²SCAN+rVV10 released this share of a whole cycle's measured heat, which includes the film's condensation: 72% for Al₂O₃. These checks, and any counts of repeated searches, are from calculations in our DFT code, another code. On our DFT code's structures for 81 cases, VASP's barriers and energies differed from that code's by a mean 0.016 eV in r²SCAN+rVV10 (1.4% of their mean size), by 0.009 eV or less in HSE06-D3(BJ) and RPBE (under 1%), and by 0.031 eV in rev-vdW-DF2 (3%). In the 38 quickest of 64 cases that were repeated whole, r²SCAN+rVV10's values differed by a median 0.013 eV (1%). But three of those searches ended with another path or site, and had values up to fourfold, or 1.5 eV, apart. RPBE has no dispersion term, so can put a state that dispersion binds, as it does a large adsorbed molecule, far too high. The methods' agreement is therefore also counted without it."}, {"for": ["H", "NMe₂"], "about": "Plane-wave PAW DFT on slabs in VASP 6.6.1, with no zero-point terms. A learned potential proposed the structures, r²SCAN+rVV10 converged them, and any other method is a single point on those. This sort of step missed our check against measurements. Against 4 measured apparent activation energies, of silanes with silica's OH and of water with Al–CH₃, with zero-point terms added, r²SCAN+rVV10 was off by 0.27 eV on average (31% of their mean size), and too low in 2. On the same structures the error was 0.26 eV (30%) in HSE06-D3(BJ), 0.28 eV (33%) in rev-vdW-DF2, 0.48 eV (56%) in RPBE. Of 5 differences over 0.3 eV between those cases, r²SCAN+rVV10 had the right sign in 3, and was off by 0.45 eV (55%) on average. One reference was measured in supercritical CO₂, and one is our slope through two measured rates. No barrier of a metal precursor, or on a nitride, was checked. As a rough test of energies, one molecule's ligand exchanges in r²SCAN+rVV10 released this share of a whole cycle's measured heat, which includes the film's condensation: 72% for Al₂O₃. These checks, and any counts of repeated searches, are from calculations in our DFT code, another code. On our DFT code's structures for 81 cases, VASP's barriers and energies differed from that code's by a mean 0.016 eV in r²SCAN+rVV10 (1.4% of their mean size), by 0.009 eV or less in HSE06-D3(BJ) and RPBE (under 1%), and by 0.031 eV in rev-vdW-DF2 (3%). In the 38 quickest of 64 cases that were repeated whole, r²SCAN+rVV10's values differed by a median 0.013 eV (1%). But three of those searches ended with another path or site, and had values up to fourfold, or 1.5 eV, apart. RPBE has no dispersion term, so can put a state that dispersion binds, as it does a large adsorbed molecule, far too high. The methods' agreement is therefore also counted without it. A value “on a cluster” is a hybrid's on the slab, corrected to the named method on a cluster that is cut from it, and so isn't independent of that hybrid's."}], "members": [{"member": "Cl", "note": "Its own record lists a doubt. It lies at whichever site of one amorphous patch its own search chose, so a difference from another member can be that of their sites.", "r²SCAN+rVV10": 0.21, "HSE06-D3(BJ)": 0.32, "rev-vdW-DF2": 0.26, "RPBE": 0.79}, {"member": "H", "note": "It lies at whichever site of one amorphous patch its own search chose, so a difference from another member can be that of their sites.", "r²SCAN+rVV10": 0.51, "CCSD(T) on a cluster": 0.92, "HSE06-D3(BJ)": 0.69, "rev-vdW-DF2": 0.58, "RPBE": 1.17, "ωB97M-V on a cluster": 0.83}, {"member": "NMe₂", "note": "Only a later part of the step has a saddle."}], "agreement": {"margin": 0.03, "all methods but RPBE and CCSD(T) on a cluster and ωB97M-V on a cluster": {"on_each_member's_sign": {"agree": 2, "disagree": 0}, "on_each_pair's_order": {"agree": 1, "disagree": 0}}, "all methods": {"on_each_member's_sign": {"agree": 2, "disagree": 0}, "on_each_pair's_order": {"agree": 1, "disagree": 0}}, "HSE06-D3(BJ) against r²SCAN+rVV10": {"on_each_member's_sign": {"agree": 2, "disagree": 0}, "on_each_pair's_order": {"agree": 1, "disagree": 0}, "mean_difference": 0.145, "mean_absolute_difference_as_percent_of_the_mean_size": 40.3, "mean_absolute_difference_in_changes_between_members_as_percent_of_their_mean_size": 23.3}, "rev-vdW-DF2 against r²SCAN+rVV10": {"on_each_member's_sign": {"agree": 2, "disagree": 0}, "on_each_pair's_order": {"agree": 1, "disagree": 0}, "mean_difference": 0.06, "mean_absolute_difference_as_percent_of_the_mean_size": 16.7, "mean_absolute_difference_in_changes_between_members_as_percent_of_their_mean_size": 6.7}, "RPBE against r²SCAN+rVV10": {"on_each_member's_sign": {"agree": 2, "disagree": 0}, "on_each_pair's_order": {"agree": 1, "disagree": 0}, "mean_difference": 0.62, "mean_absolute_difference_as_percent_of_the_mean_size": 172.2, "mean_absolute_difference_in_changes_between_members_as_percent_of_their_mean_size": 26.7}}}, {"quantity": "the adsorption energy, in eV", "methods_and_checks": [{"for": ["Cl"], "about": "Plane-wave PAW DFT on slabs in VASP 6.6.1, with no zero-point terms. A learned potential proposed the structures, r²SCAN+rVV10 converged them, and any other method is a single point on those. This sort of step missed our check against measurements. Against 4 measured apparent activation energies, of silanes with silica's OH and of water with Al–CH₃, with zero-point terms added, r²SCAN+rVV10 was off by 0.27 eV on average (31% of their mean size), and too low in 2. On the same structures the error was 0.26 eV (30%) in HSE06-D3(BJ), 0.28 eV (33%) in rev-vdW-DF2, 0.48 eV (56%) in RPBE. Of 5 differences over 0.3 eV between those cases, r²SCAN+rVV10 had the right sign in 3, and was off by 0.45 eV (55%) on average. One reference was measured in supercritical CO₂, and one is our slope through two measured rates. No barrier of a metal precursor, or on a nitride, was checked. As a rough test of energies, one molecule's ligand exchanges in r²SCAN+rVV10 released this share of a whole cycle's measured heat, which includes the film's condensation: 72% for Al₂O₃. These checks, and any counts of repeated searches, are from calculations in our DFT code, another code. On our DFT code's structures for 81 cases, VASP's barriers and energies differed from that code's by a mean 0.016 eV in r²SCAN+rVV10 (1.4% of their mean size), by 0.009 eV or less in HSE06-D3(BJ) and RPBE (under 1%), and by 0.031 eV in rev-vdW-DF2 (3%). In the 38 quickest of 64 cases that were repeated whole, r²SCAN+rVV10's values differed by a median 0.013 eV (1%). But three of those searches ended with another path or site, and had values up to fourfold, or 1.5 eV, apart. RPBE has no dispersion term, so can put a state that dispersion binds, as it does a large adsorbed molecule, far too high. The methods' agreement is therefore also counted without it."}, {"for": ["H", "NMe₂"], "about": "Plane-wave PAW DFT on slabs in VASP 6.6.1, with no zero-point terms. A learned potential proposed the structures, r²SCAN+rVV10 converged them, and any other method is a single point on those. This sort of step missed our check against measurements. Against 4 measured apparent activation energies, of silanes with silica's OH and of water with Al–CH₃, with zero-point terms added, r²SCAN+rVV10 was off by 0.27 eV on average (31% of their mean size), and too low in 2. On the same structures the error was 0.26 eV (30%) in HSE06-D3(BJ), 0.28 eV (33%) in rev-vdW-DF2, 0.48 eV (56%) in RPBE. Of 5 differences over 0.3 eV between those cases, r²SCAN+rVV10 had the right sign in 3, and was off by 0.45 eV (55%) on average. One reference was measured in supercritical CO₂, and one is our slope through two measured rates. No barrier of a metal precursor, or on a nitride, was checked. As a rough test of energies, one molecule's ligand exchanges in r²SCAN+rVV10 released this share of a whole cycle's measured heat, which includes the film's condensation: 72% for Al₂O₃. These checks, and any counts of repeated searches, are from calculations in our DFT code, another code. On our DFT code's structures for 81 cases, VASP's barriers and energies differed from that code's by a mean 0.016 eV in r²SCAN+rVV10 (1.4% of their mean size), by 0.009 eV or less in HSE06-D3(BJ) and RPBE (under 1%), and by 0.031 eV in rev-vdW-DF2 (3%). In the 38 quickest of 64 cases that were repeated whole, r²SCAN+rVV10's values differed by a median 0.013 eV (1%). But three of those searches ended with another path or site, and had values up to fourfold, or 1.5 eV, apart. RPBE has no dispersion term, so can put a state that dispersion binds, as it does a large adsorbed molecule, far too high. The methods' agreement is therefore also counted without it. A value “on a cluster” is a hybrid's on the slab, corrected to the named method on a cluster that is cut from it, and so isn't independent of that hybrid's."}], "members": [{"member": "Cl", "note": "Its own record lists a doubt. It lies at whichever site of one amorphous patch its own search chose, so a difference from another member can be that of their sites.", "r²SCAN+rVV10": -0.53, "HSE06-D3(BJ)": -0.49, "rev-vdW-DF2": -0.48, "RPBE": -0.19}, {"member": "H", "note": "It lies at whichever site of one amorphous patch its own search chose, so a difference from another member can be that of their sites.", "r²SCAN+rVV10": -0.7, "CCSD(T) on a cluster": -0.59, "HSE06-D3(BJ)": -0.63, "rev-vdW-DF2": -0.65, "RPBE": -0.26, "ωB97M-V on a cluster": -0.61}, {"member": "NMe₂", "note": "Its own record lists a doubt. Its path starts with one bond already parted, for which no saddle was located. It lies at whichever site of one amorphous patch its own search chose, so a difference from another member can be that of their sites.", "r²SCAN+rVV10": -0.58, "CCSD(T) on a cluster": -0.53, "HSE06-D3(BJ)": -0.57, "rev-vdW-DF2": -0.53, "RPBE": -0.35, "ωB97M-V on a cluster": -0.56}], "agreement": {"margin": 0.03, "all methods but RPBE and CCSD(T) on a cluster and ωB97M-V on a cluster": {"on_each_member's_sign": {"agree": 3, "disagree": 0}, "on_each_pair's_order": {"agree": 3, "disagree": 0}}, "all methods": {"on_each_member's_sign": {"agree": 3, "disagree": 0}, "on_each_pair's_order": {"agree": 2, "disagree": 1}}, "HSE06-D3(BJ) against r²SCAN+rVV10": {"on_each_member's_sign": {"agree": 3, "disagree": 0}, "on_each_pair's_order": {"agree": 3, "disagree": 0}, "mean_difference": 0.04, "mean_absolute_difference_as_percent_of_the_mean_size": 6.6, "mean_absolute_difference_in_changes_between_members_as_percent_of_their_mean_size": 35.3}, "rev-vdW-DF2 against r²SCAN+rVV10": {"on_each_member's_sign": {"agree": 3, "disagree": 0}, "on_each_pair's_order": {"agree": 3, "disagree": 0}, "mean_difference": 0.05, "mean_absolute_difference_as_percent_of_the_mean_size": 8.3, "mean_absolute_difference_in_changes_between_members_as_percent_of_their_mean_size": 0.0}, "RPBE against r²SCAN+rVV10": {"on_each_member's_sign": {"agree": 3, "disagree": 0}, "on_each_pair's_order": {"agree": 2, "disagree": 1}, "mean_difference": 0.337, "mean_absolute_difference_as_percent_of_the_mean_size": 55.8, "mean_absolute_difference_in_changes_between_members_as_percent_of_their_mean_size": 123.5}, "CCSD(T) on a cluster against r²SCAN+rVV10": {"on_each_member's_sign": {"agree": 2, "disagree": 0}, "on_each_pair's_order": {"agree": 1, "disagree": 0}, "mean_difference": 0.08, "mean_absolute_difference_as_percent_of_the_mean_size": 12.5, "mean_absolute_difference_in_changes_between_members_as_percent_of_their_mean_size": 50.0}, "ωB97M-V on a cluster against r²SCAN+rVV10": {"on_each_member's_sign": {"agree": 2, "disagree": 0}, "on_each_pair's_order": {"agree": 1, "disagree": 0}, "mean_difference": 0.055, "mean_absolute_difference_as_percent_of_the_mean_size": 8.6, "mean_absolute_difference_in_changes_between_members_as_percent_of_their_mean_size": 58.3}}}, {"quantity": "the reaction energy, in eV", "methods_and_checks": [{"for": ["Cl"], "about": "Plane-wave PAW DFT on slabs in VASP 6.6.1, with no zero-point terms. A learned potential proposed the structures, r²SCAN+rVV10 converged them, and any other method is a single point on those. This sort of step missed our check against measurements. Against 4 measured apparent activation energies, of silanes with silica's OH and of water with Al–CH₃, with zero-point terms added, r²SCAN+rVV10 was off by 0.27 eV on average (31% of their mean size), and too low in 2. On the same structures the error was 0.26 eV (30%) in HSE06-D3(BJ), 0.28 eV (33%) in rev-vdW-DF2, 0.48 eV (56%) in RPBE. Of 5 differences over 0.3 eV between those cases, r²SCAN+rVV10 had the right sign in 3, and was off by 0.45 eV (55%) on average. One reference was measured in supercritical CO₂, and one is our slope through two measured rates. No barrier of a metal precursor, or on a nitride, was checked. As a rough test of energies, one molecule's ligand exchanges in r²SCAN+rVV10 released this share of a whole cycle's measured heat, which includes the film's condensation: 72% for Al₂O₃. These checks, and any counts of repeated searches, are from calculations in our DFT code, another code. On our DFT code's structures for 81 cases, VASP's barriers and energies differed from that code's by a mean 0.016 eV in r²SCAN+rVV10 (1.4% of their mean size), by 0.009 eV or less in HSE06-D3(BJ) and RPBE (under 1%), and by 0.031 eV in rev-vdW-DF2 (3%). In the 38 quickest of 64 cases that were repeated whole, r²SCAN+rVV10's values differed by a median 0.013 eV (1%). But three of those searches ended with another path or site, and had values up to fourfold, or 1.5 eV, apart. RPBE has no dispersion term, so can put a state that dispersion binds, as it does a large adsorbed molecule, far too high. The methods' agreement is therefore also counted without it."}, {"for": ["H", "NMe₂"], "about": "Plane-wave PAW DFT on slabs in VASP 6.6.1, with no zero-point terms. A learned potential proposed the structures, r²SCAN+rVV10 converged them, and any other method is a single point on those. This sort of step missed our check against measurements. Against 4 measured apparent activation energies, of silanes with silica's OH and of water with Al–CH₃, with zero-point terms added, r²SCAN+rVV10 was off by 0.27 eV on average (31% of their mean size), and too low in 2. On the same structures the error was 0.26 eV (30%) in HSE06-D3(BJ), 0.28 eV (33%) in rev-vdW-DF2, 0.48 eV (56%) in RPBE. Of 5 differences over 0.3 eV between those cases, r²SCAN+rVV10 had the right sign in 3, and was off by 0.45 eV (55%) on average. One reference was measured in supercritical CO₂, and one is our slope through two measured rates. No barrier of a metal precursor, or on a nitride, was checked. As a rough test of energies, one molecule's ligand exchanges in r²SCAN+rVV10 released this share of a whole cycle's measured heat, which includes the film's condensation: 72% for Al₂O₃. These checks, and any counts of repeated searches, are from calculations in our DFT code, another code. On our DFT code's structures for 81 cases, VASP's barriers and energies differed from that code's by a mean 0.016 eV in r²SCAN+rVV10 (1.4% of their mean size), by 0.009 eV or less in HSE06-D3(BJ) and RPBE (under 1%), and by 0.031 eV in rev-vdW-DF2 (3%). In the 38 quickest of 64 cases that were repeated whole, r²SCAN+rVV10's values differed by a median 0.013 eV (1%). But three of those searches ended with another path or site, and had values up to fourfold, or 1.5 eV, apart. RPBE has no dispersion term, so can put a state that dispersion binds, as it does a large adsorbed molecule, far too high. The methods' agreement is therefore also counted without it. A value “on a cluster” is a hybrid's on the slab, corrected to the named method on a cluster that is cut from it, and so isn't independent of that hybrid's."}], "members": [{"member": "Cl", "note": "Its own record lists a doubt. It lies at whichever site of one amorphous patch its own search chose, so a difference from another member can be that of their sites.", "r²SCAN+rVV10": -0.25, "HSE06-D3(BJ)": -0.15, "rev-vdW-DF2": -0.2, "RPBE": -0.25}, {"member": "H", "note": "In RPBE another of its products lies lower. It lies at whichever site of one amorphous patch its own search chose, so a difference from another member can be that of their sites.", "r²SCAN+rVV10": -1.37, "HSE06-D3(BJ)": -1.21, "rev-vdW-DF2": -1.29, "RPBE": -0.97}, {"member": "NMe₂", "note": "Its own record lists a doubt. It lies at whichever site of one amorphous patch its own search chose, so a difference from another member can be that of their sites.", "r²SCAN+rVV10": -0.59, "HSE06-D3(BJ)": -0.48, "rev-vdW-DF2": -0.48, "RPBE": -0.76}], "agreement": {"margin": 0.03, "all methods but RPBE": {"on_each_member's_sign": {"agree": 3, "disagree": 0}, "on_each_pair's_order": {"agree": 3, "disagree": 0}}, "all methods": {"on_each_member's_sign": {"agree": 3, "disagree": 0}, "on_each_pair's_order": {"agree": 3, "disagree": 0}}, "HSE06-D3(BJ) against r²SCAN+rVV10": {"on_each_member's_sign": {"agree": 3, "disagree": 0}, "on_each_pair's_order": {"agree": 3, "disagree": 0}, "mean_difference": 0.123, "mean_absolute_difference_as_percent_of_the_mean_size": 16.7, "mean_absolute_difference_in_changes_between_members_as_percent_of_their_mean_size": 5.4}, "rev-vdW-DF2 against r²SCAN+rVV10": {"on_each_member's_sign": {"agree": 3, "disagree": 0}, "on_each_pair's_order": {"agree": 3, "disagree": 0}, "mean_difference": 0.08, "mean_absolute_difference_as_percent_of_the_mean_size": 10.9, "mean_absolute_difference_in_changes_between_members_as_percent_of_their_mean_size": 5.4}, "RPBE against r²SCAN+rVV10": {"on_each_member's_sign": {"agree": 3, "disagree": 0}, "on_each_pair's_order": {"agree": 3, "disagree": 0}, "mean_difference": 0.0767, "mean_absolute_difference_as_percent_of_the_mean_size": 25.8, "mean_absolute_difference_in_changes_between_members_as_percent_of_their_mean_size": 50.9}}}]}